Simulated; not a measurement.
{"material": "amorphous Al₀.₅Ta₀.₅O₁.₄₅N₀.₃₆ on 4H-SiC", "family": "amorphous insulators on GaN and silicon carbide", "design": {"channel": "4H-SiC", "host": "Ta", "guest": "Al", "share": 0.5, "nitrogen": 0.2}, "what": "one periodic stack of amorphous Al₀.₅Ta₀.₅O₁.₄₅N₀.₃₆ and 4H-SiC(0001), with two interfaces", "formula": "Al19Ta19C120H24N16O64Si120", "method": "Quenched from the melt with the learned potential PET-MAD, and partly relaxed in r²SCAN with the channel's inner planes held. The barriers use this stack's line-up, HSE06 edges for the channel, and dielectric-dependent PBE0 edges for the vibrating glass. The channel is two mirrored halves, whose backs are capped with hydrogen and face each other across a gap.", "check_against_measurements": {"summary": "Barriers for holes were compared with 18 photoemission values from three groups, mostly of simple oxides on GaN. A change of insulator within one group's values was 0.63 eV off, against 1.03 eV for predicting no change, but among the metal oxides alone it was hardly better than predicting no change. Barriers for electrons failed the same check (1.6 eV off, no better than no change), and oxynitrides, the interface's own dipole and the other properties are unchecked.", "properties": {"barrier for holes": {"bar": "missed, with an error in a change of 0.63 eV, where 0.5 was allowed and predicting no change gives 1.03", "least_change_taken_as_resolved": "0.65 eV"}}, "failed": {"barrier for electrons": "an error in a change of 1.63 eV, against a bar of 0.50 and 1.60 for predicting no change"}}, "known_limit": "Against 12 measured cases on GaN and SiC, ten of this method's conduction edges were within about 0.8 eV, as often high as low. MgO's was about 3 eV too low, and that of an oxide of Al and Ti 1.5 eV too high. So a change in the barrier for electrons between insulators was no better than predicting none.", "caveats": ["By our own rule, a cell is partly crystallised if its cations' strongest Bragg peak is over half a perfect crystal's. Glassy ones have 0.15 to 0.4 of it, and some lie between.", "The hybrid's gaps of these glasses can miss those of real films by about 2 eV either way. Silica's is 9.9 eV against a measured 8.9 (Afanas'ev and Stesmans, 2000), and MgO's barriers on GaN are 2.3 eV for holes and 0.1 for electrons, against a measured 1.2 and 2.8 (Supardan and colleagues, 2019)."], "against_photoemission": "This very pair wasn't compared. In the check's Al₂O₃ on 4H-SiC, the insulator's conduction edge over the channel's valence edge is 0.82 eV below one group's measured value, and the barrier for holes is 0.71 eV above one group's measured value. In the check's Al₂Hf₂O₇ on 4H-SiC, the insulator's conduction edge over the channel's valence edge is 0.24 eV below one group's measured value, and the barrier for holes is 1.01 eV above one group's measured value. Nitrogen moves the valence edge, and this design may miss by another amount.", "quench_ps": 13.8, "partly_crystallised": false, "strongest_bragg_peak_of_the_cations": 0.203, "barriers_ev": {"electrons": 0.382, "holes": 1.25}, "r2scan_gap_at_one_k_point_ev": 0.957, "largest_force_left_ev_angstrom": 0.096, "structure_from_learned_potential": {"lattice_angstrom": [[9.228, 5.328, 0.0], [-9.228, 5.328, 0.0], [0.0, 0.0, 45.405]], "sites_fractional": [["Si", 0.998, 0.503, 0.6042], ["Si", 0.169, 0.8385, 0.6031], ["Si", 0.0007, 0.0061, 0.6021], ["Si", 0.1679, 0.339, 0.6032], ["Si", 0.334, 0.6735, 0.6045], ["Si", 0.337, 0.1724, 0.6033], ["Si", 0.4983, 0.5013, 0.6038], ["Si", 0.6682, 0.834, 0.6027], ["Si", 0.5006, 0.0054, 0.6044], ["Si", 0.6672, 0.3367, 0.6029], ["Si", 0.834, 0.6693, 0.6029], ["Si", 0.8341, 0.1709, 0.603], ["C", 0.1667, 0.67, 0.5904], ["C", 0.3352, 0.004, 0.5895], ["C", 0.1692, 0.1713, 0.5896], ["C", 0.3348, 0.5068, 0.5901], ["C", 0.5015, 0.838, 0.5909], ["C", 0.5005, 0.3373, 0.5892], ["C", 0.6662, 0.6667, 0.5898], ["C", 0.8329, 0.0023, 0.5892], ["C", 0.6658, 0.1684, 0.5897], ["C", 0.8336, 0.5035, 0.5896], ["C", 0.0012, 0.8372, 0.5896], ["C", 0.001, 0.3382, 0.5892], ["Si", 0.1666, 0.6668, 0.5484], ["Si", 0.3338, 0.0008, 0.548], ["Si", 0.1672, 0.1675, 0.548], ["Si", 0.3335, 0.5015, 0.5483], ["Si", 0.5001, 0.8343, 0.5485], ["Si", 0.4998, 0.3339, 0.5479], ["Si", 0.6664, 0.6661, 0.5481], ["Si", 0.8332, 0.0005, 0.5478], ["Si", 0.6661, 0.1666, 0.5482], ["Si", 0.8334, 0.5004, 0.5481], ["Si", 0.0003, 0.8339, 0.5479], ["Si", 0.0002, 0.3344, 0.5481], ["C", 0.1667, 0.5, 0.5343], ["C", 0.3333, 0.8333, 0.5343], ["C", 0.1667, 1.0, 0.5343], ["C", 0.3333, 0.3333, 0.5343], ["C", 0.5, 0.6667, 0.5343], ["C", 0.5, 0.1667, 0.5343], ["C", 0.6667, 0.5, 0.5343], ["C", 0.8333, 0.8333, 0.5343], ["C", 0.6667, 1.0, 0.5343], ["C", 0.8333, 0.3333, 0.5343], ["C", 0.0, 0.6667, 0.5343], ["C", 0.0, 0.1667, 0.5343], ["Si", 0.1667, 0.5, 0.4926], ["Si", 0.3333, 0.8333, 0.4926], ["Si", 0.1667, 1.0, 0.4926], ["Si", 0.3333, 0.3333, 0.4926], ["Si", 0.5, 0.6667, 0.4926], ["Si", 0.5, 0.1667, 0.4926], ["Si", 0.6667, 0.5, 0.4926], ["Si", 0.8333, 0.8333, 0.4926], ["Si", 0.6667, 1.0, 0.4926], ["Si", 0.8333, 0.3333, 0.4926], ["Si", 0.0, 0.6667, 0.4926], ["Si", 0.0, 0.1667, 0.4926], ["C", 0.1667, 0.6667, 0.4788], ["C", 0.3333, 0.0, 0.4788], ["C", 0.1667, 0.1667, 0.4788], ["C", 0.3333, 0.5, 0.4788], ["C", 0.5, 0.8333, 0.4788], ["C", 0.5, 0.3333, 0.4788], ["C", 0.6667, 0.6667, 0.4788], ["C", 0.8333, 0.0, 0.4788], ["C", 0.6667, 0.1667, 0.4788], ["C", 0.8333, 0.5, 0.4788], ["C", 0.0, 0.8333, 0.4788], ["C", 0.0, 0.3333, 0.4788], ["Si", 0.1667, 0.6667, 0.4372], ["Si", 0.3333, 0.0, 0.4372], ["Si", 0.1667, 0.1667, 0.4372], ["Si", 0.3333, 0.5, 0.4372], ["Si", 0.5, 0.8333, 0.4372], ["Si", 0.5, 0.3333, 0.4372], ["Si", 0.6667, 0.6667, 0.4372], ["Si", 0.8333, 0.0, 0.4372], ["Si", 0.6667, 0.1667, 0.4372], ["Si", 0.8333, 0.5, 0.4372], ["Si", 0.0, 0.8333, 0.4372], ["Si", 0.0, 0.3333, 0.4372], ["C", 1.0, 0.5, 0.4234], ["C", 0.1667, 0.8333, 0.4234], ["C", 0.0, 0.0, 0.4234], ["C", 0.1667, 0.3333, 0.4234], ["C", 0.3333, 0.6667, 0.4234], ["C", 0.3333, 0.1667, 0.4234], ["C", 0.5, 0.5, 0.4234], ["C", 0.6667, 0.8333, 0.4234], ["C", 0.5, 1.0, 0.4234], ["C", 0.6667, 0.3333, 0.4234], ["C", 0.8333, 0.6667, 0.4234], ["C", 0.8333, 0.1667, 0.4234], ["Si", 1.0, 0.5, 0.3817], ["Si", 0.1667, 0.8333, 0.3817], ["Si", 0.0, 0.0, 0.3817], ["Si", 0.1667, 0.3333, 0.3817], ["Si", 0.3333, 0.6667, 0.3817], ["Si", 0.3333, 0.1667, 0.3817], ["Si", 0.5, 0.5, 0.3817], ["Si", 0.6667, 0.8333, 0.3817], ["Si", 0.5, 1.0, 0.3817], ["Si", 0.6667, 0.3333, 0.3817], ["Si", 0.8333, 0.6667, 0.3817], ["Si", 0.8333, 0.1667, 0.3817], ["C", 0.1667, 0.6667, 0.3678], ["C", 0.3333, 0.0, 0.3678], ["C", 0.1667, 0.1667, 0.3678], ["C", 0.3333, 0.5, 0.3678], ["C", 0.5, 0.8333, 0.3678], ["C", 0.5, 0.3333, 0.3678], ["C", 0.6667, 0.6667, 0.3678], ["C", 0.8333, 0.0, 0.3678], ["C", 0.6667, 0.1667, 0.3678], ["C", 0.8333, 0.5, 0.3678], ["C", 0.0, 0.8333, 0.3678], ["C", 0.0, 0.3333, 0.3678], ["H", 0.1667, 0.6667, 0.3443], ["H", 0.3333, 0.0, 0.3443], ["H", 0.1667, 0.1667, 0.3443], ["H", 0.3333, 0.5, 0.3443], ["H", 0.5, 0.8333, 0.3443], ["H", 0.5, 0.3333, 0.3443], ["H", 0.6667, 0.6667, 0.3443], ["H", 0.8333, 0.0, 0.3443], ["H", 0.6667, 0.1667, 0.3443], ["H", 0.8333, 0.5, 0.3443], ["H", 0.0, 0.8333, 0.3443], ["H", 0.0, 0.3333, 0.3443], ["Si", 0.0004, 0.5031, 0.9992], ["Si", 0.1691, 0.8381, 0.9992], ["Si", 0.996, 0.9969, 0.9998], ["Si", 0.1645, 0.3325, 0.0001], ["Si", 0.3336, 0.6734, 0.9971], ["Si", 0.3314, 0.1712, 0.0001], ["Si", 0.5024, 0.5035, 0.9987], ["Si", 0.6699, 0.8392, 0.9984], ["Si", 0.5004, 0.0028, 0.0003], ["Si", 0.6635, 0.333, 0.9997], ["Si", 0.8367, 0.6655, 0.0004], ["Si", 0.8334, 0.17, 0.0005], ["C", 0.1668, 0.6692, 0.0128], ["C", 0.3344, 0.0029, 0.0135], ["C", 0.1624, 0.1662, 0.0144], ["C", 0.333, 0.5038, 0.0115], ["C", 0.5012, 0.835, 0.0127], ["C", 0.5001, 0.3368, 0.0146], ["C", 0.6696, 0.6714, 0.0124], ["C", 0.8322, 0.0023, 0.014], ["C", 0.6659, 0.1676, 0.014], ["C", 0.8332, 0.498, 0.0137], ["C", 0.0014, 0.8333, 0.014], ["C", 0.0007, 0.3372, 0.0138], ["Si", 0.1667, 0.667, 0.0548], ["Si", 0.3335, 0.0005, 0.0552], ["Si", 0.1659, 0.1666, 0.0554], ["Si", 0.3333, 0.5008, 0.0544], ["Si", 0.5003, 0.8333, 0.0549], ["Si", 0.5001, 0.334, 0.0554], ["Si", 0.6672, 0.6677, 0.0547], ["Si", 0.8329, 0.0002, 0.0553], ["Si", 0.6661, 0.1667, 0.0555], ["Si", 0.8334, 0.4995, 0.0553], ["Si", 0.0006, 0.8334, 0.0553], ["Si", 0.0002, 0.3341, 0.0554], ["C", 0.1667, 0.5, 0.0692], ["C", 0.3333, 0.8333, 0.0692], ["C", 0.1667, 1.0, 0.0692], ["C", 0.3333, 0.3333, 0.0692], ["C", 0.5, 0.6667, 0.0692], ["C", 0.5, 0.1667, 0.0692], ["C", 0.6667, 0.5, 0.0692], ["C", 0.8333, 0.8333, 0.0692], ["C", 0.6667, 1.0, 0.0692], ["C", 0.8333, 0.3333, 0.0692], ["C", 0.0, 0.6667, 0.0692], ["C", 0.0, 0.1667, 0.0692], ["Si", 0.1667, 0.5, 0.1109], ["Si", 0.3333, 0.8333, 0.1109], ["Si", 0.1667, 1.0, 0.1109], ["Si", 0.3333, 0.3333, 0.1109], ["Si", 0.5, 0.6667, 0.1109], ["Si", 0.5, 0.1667, 0.1109], ["Si", 0.6667, 0.5, 0.1109], ["Si", 0.8333, 0.8333, 0.1109], ["Si", 0.6667, 1.0, 0.1109], ["Si", 0.8333, 0.3333, 0.1109], ["Si", 0.0, 0.6667, 0.1109], ["Si", 0.0, 0.1667, 0.1109], ["C", 0.1667, 0.6667, 0.1248], ["C", 0.3333, 0.0, 0.1248], ["C", 0.1667, 0.1667, 0.1248], ["C", 0.3333, 0.5, 0.1248], ["C", 0.5, 0.8333, 0.1248], ["C", 0.5, 0.3333, 0.1248], ["C", 0.6667, 0.6667, 0.1248], ["C", 0.8333, 0.0, 0.1248], ["C", 0.6667, 0.1667, 0.1248], ["C", 0.8333, 0.5, 0.1248], ["C", 0.0, 0.8333, 0.1248], ["C", 0.0, 0.3333, 0.1248], ["Si", 0.1667, 0.6667, 0.1664], ["Si", 0.3333, 0.0, 0.1664], ["Si", 0.1667, 0.1667, 0.1664], ["Si", 0.3333, 0.5, 0.1664], ["Si", 0.5, 0.8333, 0.1664], ["Si", 0.5, 0.3333, 0.1664], ["Si", 0.6667, 0.6667, 0.1664], ["Si", 0.8333, 0.0, 0.1664], ["Si", 0.6667, 0.1667, 0.1664], ["Si", 0.8333, 0.5, 0.1664], ["Si", 0.0, 0.8333, 0.1664], ["Si", 0.0, 0.3333, 0.1664], ["C", 1.0, 0.5, 0.1801], ["C", 0.1667, 0.8333, 0.1801], ["C", 0.0, 0.0, 0.1801], ["C", 0.1667, 0.3333, 0.1801], ["C", 0.3333, 0.6667, 0.1801], ["C", 0.3333, 0.1667, 0.1801], ["C", 0.5, 0.5, 0.1801], ["C", 0.6667, 0.8333, 0.1801], ["C", 0.5, 1.0, 0.1801], ["C", 0.6667, 0.3333, 0.1801], ["C", 0.8333, 0.6667, 0.1801], ["C", 0.8333, 0.1667, 0.1801], ["Si", 1.0, 0.5, 0.2218], ["Si", 0.1667, 0.8333, 0.2218], ["Si", 0.0, 0.0, 0.2218], ["Si", 0.1667, 0.3333, 0.2218], ["Si", 0.3333, 0.6667, 0.2218], ["Si", 0.3333, 0.1667, 0.2218], ["Si", 0.5, 0.5, 0.2218], ["Si", 0.6667, 0.8333, 0.2218], ["Si", 0.5, 1.0, 0.2218], ["Si", 0.6667, 0.3333, 0.2218], ["Si", 0.8333, 0.6667, 0.2218], ["Si", 0.8333, 0.1667, 0.2218], ["C", 0.1667, 0.6667, 0.2357], ["C", 0.3333, 0.0, 0.2357], ["C", 0.1667, 0.1667, 0.2357], ["C", 0.3333, 0.5, 0.2357], ["C", 0.5, 0.8333, 0.2357], ["C", 0.5, 0.3333, 0.2357], ["C", 0.6667, 0.6667, 0.2357], ["C", 0.8333, 0.0, 0.2357], ["C", 0.6667, 0.1667, 0.2357], ["C", 0.8333, 0.5, 0.2357], ["C", 0.0, 0.8333, 0.2357], ["C", 0.0, 0.3333, 0.2357], ["H", 0.1667, 0.6667, 0.2593], ["H", 0.3333, 0.0, 0.2593], ["H", 0.1667, 0.1667, 0.2593], ["H", 0.3333, 0.5, 0.2593], ["H", 0.5, 0.8333, 0.2593], ["H", 0.5, 0.3333, 0.2593], ["H", 0.6667, 0.6667, 0.2593], ["H", 0.8333, 0.0, 0.2593], ["H", 0.6667, 0.1667, 0.2593], ["H", 0.8333, 0.5, 0.2593], ["H", 0.0, 0.8333, 0.2593], ["H", 0.0, 0.3333, 0.2593], ["O", 0.3948, 0.5146, 0.767], ["Ta", 0.1716, 0.0164, 0.6617], ["Ta", 0.6769, 0.0505, 0.9375], ["Ta", 0.022, 0.1953, 0.723], ["Ta", 0.8387, 0.8722, 0.665], ["O", 0.4899, 0.0142, 0.6416], ["N", 0.5151, 0.9882, 0.8466], ["O", 0.1404, 0.1728, 0.9117], ["O", 0.3068, 0.9457, 0.7987], ["N", 0.0614, 0.4369, 0.8552], ["O", 0.7637, 0.8873, 0.754], ["Al", 0.235, 0.0908, 0.7229], ["O", 0.7774, 0.0105, 0.8039], ["O", 0.5553, 0.376, 0.8024], ["Ta", 0.3261, 0.3837, 0.6679], ["Al", 0.1515, 0.1465, 0.9498], ["Al", 0.9966, 0.7693, 0.8166], ["N", 0.8014, 0.9685, 0.6951], ["O", 0.1388, 0.3132, 0.963], ["Ta", 0.0024, 0.4995, 0.8196], ["O", 0.8178, 0.411, 0.845], ["O", 0.4629, 0.3111, 0.9124], ["O", 0.2711, 0.9842, 0.6948], ["O", 0.6813, 0.8252, 0.8648], ["N", 0.3842, 0.1255, 0.7464], ["Al", 0.6319, 0.408, 0.713], ["O", 0.6568, 0.3293, 0.6383], ["O", 0.3351, 0.7007, 0.9613], ["O", 0.1517, 0.5163, 0.7943], ["O", 0.8821, 0.1891, 0.7472], ["N", 0.1795, 0.8528, 0.6416], ["Ta", 0.363, 0.8274, 0.826], ["O", 0.4745, 0.4213, 0.7053], ["Al", 0.9761, 0.1354, 0.8887], ["O", 0.4642, 0.7781, 0.7988], ["N", 0.001, 0.0073, 0.6408], ["O", 0.6844, 0.4595, 0.7485], ["O", 0.299, 0.3193, 0.8632], ["O", 0.7973, 0.5091, 0.6915], ["O", 0.6815, 0.8261, 0.6387], ["Al", 0.4969, 0.3364, 0.951], ["O", 0.9867, 0.301, 0.9081], ["Ta", 0.6512, 0.8942, 0.7245], ["Al", 0.997, 0.3371, 0.9463], ["Al", 0.3929, 0.5118, 0.7265], ["N", 0.9848, 0.4989, 0.6424], ["N", 0.8564, 0.7551, 0.9127], ["O", 0.2965, 0.1827, 0.8152], ["Ta", 0.2688, 0.5074, 0.8618], ["O", 0.3959, 0.5077, 0.8263], ["N", 0.9931, 0.9895, 0.9627], ["O", 0.8203, 0.1406, 0.8654], ["Ta", 0.3167, 0.8354, 0.9329], ["O", 0.5916, 0.1489, 0.7929], ["O", 0.0656, 0.0491, 0.7349], ["O", 0.3054, 0.5112, 0.6909], ["Al", 0.2039, 0.3984, 0.7785], ["O", 0.566, 0.2203, 0.6962], ["O", 0.0023, 0.497, 0.9617], ["O", 0.4657, 0.913, 0.6991], ["O", 0.8169, 0.0035, 0.9137], ["Al", 0.8091, 0.8726, 0.7905], ["Ta", 0.7611, 0.7096, 0.8749], ["Al", 0.8395, 0.881, 0.9395], ["Ta", 0.9479, 0.6408, 0.9296], ["O", 0.8894, 0.6011, 0.7978], ["N", 0.8302, 0.1833, 0.9626], ["O", 0.8419, 0.6783, 0.6395], ["O", 0.0993, 0.2326, 0.7943], ["O", 0.1429, 0.6837, 0.6888], ["N", 0.3438, 0.1725, 0.6422], ["O", 0.1427, 0.7101, 0.9135], ["Ta", 0.954, 0.6268, 0.6692], ["O", 0.511, 0.4988, 0.9631], ["O", 0.9891, 0.9221, 0.8024], ["O", 0.1876, 0.3608, 0.7383], ["N", 0.3258, 0.1856, 0.9634], ["O", 0.3397, 0.7054, 0.641], ["O", 0.6127, 0.0401, 0.7438], ["Ta", 0.4677, 0.3592, 0.8411], ["O", 0.8454, 0.1824, 0.6382], ["O", 0.1269, 0.7189, 0.8257], ["N", 0.1696, 0.348, 0.6407], ["O", 0.852, 0.6561, 0.965], ["Al", 0.3079, 0.3233, 0.9019], ["N", 0.339, 0.7029, 0.8577], ["Ta", 0.6306, 0.9749, 0.8748], ["O", 0.4945, 0.2237, 0.8605], ["Al", 0.5249, 0.1862, 0.6578], ["O", 0.0301, 0.0892, 0.8559], ["O", 0.5237, 0.7003, 0.7211], ["O", 0.3529, 0.0036, 0.9121], ["Al", 0.4901, 0.6288, 0.797], ["O", 0.6853, 0.8602, 0.9615], ["Al", 0.7094, 0.524, 0.7838], ["Ta", 0.412, 0.1382, 0.7885], ["O", 0.2077, 0.1887, 0.691], ["O", 0.4804, 0.4909, 0.6399], ["O", 0.9062, 0.7512, 0.8496], ["Al", 0.4886, 0.0688, 0.7217], ["O", 0.3083, 0.4888, 0.9015], ["N", 0.6642, 0.1625, 0.9041], ["O", 0.6127, 0.5231, 0.863], ["O", 0.8767, 0.3276, 0.7956], ["Al", 0.9942, 0.3316, 0.6548], ["Ta", 0.3124, 0.8173, 0.6699], ["Al", 0.4899, 0.1675, 0.8974], ["O", 0.6464, 0.3263, 0.964], ["Al", 0.0959, 0.1136, 0.8206], ["O", 0.5072, 0.9991, 0.963], ["Ta", 0.8615, 0.3438, 0.8795], ["Ta", 0.7596, 0.1452, 0.7817], ["N", 0.8506, 0.4798, 0.9064], ["O", 0.9927, 0.2838, 0.6908], ["O", 0.9767, 0.8259, 0.6834], ["O", 0.5115, 0.8766, 0.9119], ["O", 0.6795, 0.6795, 0.7945], ["O", 0.1826, 0.8405, 0.9629]]}, "structure_after_r2scan": {"lattice_angstrom": [[9.228, 5.328, 0.0], [-9.228, 5.328, 0.0], [0.0, 0.0, 45.405]], "sites_fractional": [["Si", 0.9979, 0.4993, 0.6044], ["Si", 0.1682, 0.8348, 0.6031], ["Si", 0.9991, 0.0026, 0.6022], ["Si", 0.1671, 0.3354, 0.6034], ["Si", 0.3332, 0.6703, 0.6043], ["Si", 0.337, 0.1697, 0.6031], ["Si", 0.4975, 0.4987, 0.6038], ["Si", 0.6674, 0.8316, 0.603], ["Si", 0.4999, 0.002, 0.6043], ["Si", 0.6665, 0.334, 0.6032], ["Si", 0.8327, 0.6656, 0.603], ["Si", 0.8332, 0.1679, 0.6033], ["C", 0.166, 0.6669, 0.5903], ["C", 0.3345, 0.0013, 0.5895], ["C", 0.1685, 0.1682, 0.5898], ["C", 0.3339, 0.504, 0.5902], ["C", 0.501, 0.8353, 0.5909], ["C", 0.5006, 0.3354, 0.5893], ["C", 0.6654, 0.6644, 0.59], ["C", 0.8319, 0.0, 0.5894], ["C", 0.6655, 0.1661, 0.5898], ["C", 0.8331, 0.5005, 0.5898], ["C", 1.0, 0.8341, 0.5898], ["C", 0.0004, 0.3349, 0.5894], ["Si", 0.1664, 0.6662, 0.5484], ["Si", 0.3337, 0.0004, 0.548], ["Si", 0.167, 0.1669, 0.548], ["Si", 0.3332, 0.501, 0.5484], ["Si", 0.5002, 0.8339, 0.5485], ["Si", 0.4999, 0.3336, 0.548], ["Si", 0.6662, 0.6656, 0.5481], ["Si", 0.8331, 0.0001, 0.5479], ["Si", 0.6661, 0.1661, 0.5482], ["Si", 0.8332, 0.4998, 0.5482], ["Si", 0.0001, 0.8333, 0.548], ["Si", 0.0002, 0.334, 0.5482], ["C", 0.1667, 0.5, 0.5343], ["C", 0.3333, 0.8333, 0.5343], ["C", 0.1667, 1.0, 0.5343], ["C", 0.3333, 0.3333, 0.5343], ["C", 0.5, 0.6667, 0.5343], ["C", 0.5, 0.1667, 0.5343], ["C", 0.6667, 0.5, 0.5343], ["C", 0.8333, 0.8333, 0.5343], ["C", 0.6667, 1.0, 0.5343], ["C", 0.8333, 0.3333, 0.5343], ["C", 0.0, 0.6667, 0.5343], ["C", 0.0, 0.1667, 0.5343], ["Si", 0.1667, 0.5, 0.4926], ["Si", 0.3333, 0.8333, 0.4926], ["Si", 0.1667, 1.0, 0.4926], ["Si", 0.3333, 0.3333, 0.4926], ["Si", 0.5, 0.6667, 0.4926], ["Si", 0.5, 0.1667, 0.4926], ["Si", 0.6667, 0.5, 0.4926], ["Si", 0.8333, 0.8333, 0.4926], ["Si", 0.6667, 1.0, 0.4926], ["Si", 0.8333, 0.3333, 0.4926], ["Si", 0.0, 0.6667, 0.4926], ["Si", 0.0, 0.1667, 0.4926], ["C", 0.1667, 0.6667, 0.4788], ["C", 0.3333, 0.0, 0.4788], ["C", 0.1667, 0.1667, 0.4788], ["C", 0.3333, 0.5, 0.4788], ["C", 0.5, 0.8333, 0.4788], ["C", 0.5, 0.3333, 0.4788], ["C", 0.6667, 0.6667, 0.4788], ["C", 0.8333, 0.0, 0.4788], ["C", 0.6667, 0.1667, 0.4788], ["C", 0.8333, 0.5, 0.4788], ["C", 0.0, 0.8333, 0.4788], ["C", 0.0, 0.3333, 0.4788], ["Si", 0.1667, 0.6667, 0.4372], ["Si", 0.3333, 0.0, 0.4372], ["Si", 0.1667, 0.1667, 0.4372], ["Si", 0.3333, 0.5, 0.4372], ["Si", 0.5, 0.8333, 0.4372], ["Si", 0.5, 0.3333, 0.4372], ["Si", 0.6667, 0.6667, 0.4372], ["Si", 0.8333, 0.0, 0.4372], ["Si", 0.6667, 0.1667, 0.4372], ["Si", 0.8333, 0.5, 0.4372], ["Si", 0.0, 0.8333, 0.4372], ["Si", 0.0, 0.3333, 0.4372], ["C", 1.0, 0.5, 0.4234], ["C", 0.1667, 0.8333, 0.4234], ["C", 0.0, 0.0, 0.4234], ["C", 0.1667, 0.3333, 0.4234], ["C", 0.3333, 0.6667, 0.4234], ["C", 0.3333, 0.1667, 0.4234], ["C", 0.5, 0.5, 0.4234], ["C", 0.6667, 0.8333, 0.4234], ["C", 0.5, 1.0, 0.4234], ["C", 0.6667, 0.3333, 0.4234], ["C", 0.8333, 0.6667, 0.4234], ["C", 0.8333, 0.1667, 0.4234], ["Si", 1.0, 0.5, 0.3817], ["Si", 0.1667, 0.8333, 0.3817], ["Si", 0.0, 0.0, 0.3817], ["Si", 0.1667, 0.3333, 0.3817], ["Si", 0.3333, 0.6667, 0.3817], ["Si", 0.3333, 0.1667, 0.3817], ["Si", 0.5, 0.5, 0.3817], ["Si", 0.6667, 0.8333, 0.3817], ["Si", 0.5, 1.0, 0.3817], ["Si", 0.6667, 0.3333, 0.3817], ["Si", 0.8333, 0.6667, 0.3817], ["Si", 0.8333, 0.1667, 0.3817], ["C", 0.1667, 0.6667, 0.3678], ["C", 0.3333, 0.0, 0.3678], ["C", 0.1667, 0.1667, 0.3678], ["C", 0.3333, 0.5, 0.3678], ["C", 0.5, 0.8333, 0.3678], ["C", 0.5, 0.3333, 0.3678], ["C", 0.6667, 0.6667, 0.3678], ["C", 0.8333, 0.0, 0.3678], ["C", 0.6667, 0.1667, 0.3678], ["C", 0.8333, 0.5, 0.3678], ["C", 0.0, 0.8333, 0.3678], ["C", 0.0, 0.3333, 0.3678], ["H", 0.1667, 0.6667, 0.3443], ["H", 0.3333, 0.0, 0.3443], ["H", 0.1667, 0.1667, 0.3443], ["H", 0.3333, 0.5, 0.3443], ["H", 0.5, 0.8333, 0.3443], ["H", 0.5, 0.3333, 0.3443], ["H", 0.6667, 0.6667, 0.3443], ["H", 0.8333, 0.0, 0.3443], ["H", 0.6667, 0.1667, 0.3443], ["H", 0.8333, 0.5, 0.3443], ["H", 0.0, 0.8333, 0.3443], ["H", 0.0, 0.3333, 0.3443], ["Si", 0.999, 0.4988, 0.9997], ["Si", 0.1697, 0.8352, 0.0001], ["Si", 0.9949, 0.9925, 0.0002], ["Si", 0.1633, 0.3288, 0.0003], ["Si", 0.333, 0.669, 0.9979], ["Si", 0.3306, 0.168, 0.0004], ["Si", 0.5019, 0.5002, 0.9988], ["Si", 0.6692, 0.8346, 0.9992], ["Si", 0.5004, 0.9992, 0.0007], ["Si", 0.6628, 0.3303, 0.0001], ["Si", 0.8368, 0.6623, 0.0008], ["Si", 0.8317, 0.166, 0.0012], ["C", 0.166, 0.6656, 0.013], ["C", 0.335, 0.0009, 0.0137], ["C", 0.1617, 0.1631, 0.0145], ["C", 0.3323, 0.5001, 0.0115], ["C", 0.5006, 0.8317, 0.0131], ["C", 0.4994, 0.334, 0.0147], ["C", 0.6693, 0.6678, 0.0126], ["C", 0.8317, 0.999, 0.0143], ["C", 0.665, 0.1652, 0.0142], ["C", 0.8324, 0.4951, 0.014], ["C", 0.0013, 0.8302, 0.0143], ["C", 0.9999, 0.3339, 0.0139], ["Si", 0.1663, 0.6662, 0.055], ["Si", 0.3339, 0.0004, 0.0553], ["Si", 0.1655, 0.1659, 0.0555], ["Si", 0.3331, 0.5, 0.0545], ["Si", 0.5002, 0.8328, 0.055], ["Si", 0.4998, 0.3335, 0.0555], ["Si", 0.6671, 0.667, 0.0549], ["Si", 0.8329, 0.9997, 0.0555], ["Si", 0.6659, 0.1662, 0.0556], ["Si", 0.8331, 0.4989, 0.0554], ["Si", 0.0005, 0.8328, 0.0555], ["Si", 1.0, 0.3335, 0.0555], ["C", 0.1667, 0.5, 0.0692], ["C", 0.3333, 0.8333, 0.0692], ["C", 0.1667, 1.0, 0.0692], ["C", 0.3333, 0.3333, 0.0692], ["C", 0.5, 0.6667, 0.0692], ["C", 0.5, 0.1667, 0.0692], ["C", 0.6667, 0.5, 0.0692], ["C", 0.8333, 0.8333, 0.0692], ["C", 0.6667, 1.0, 0.0692], ["C", 0.8333, 0.3333, 0.0692], ["C", 0.0, 0.6667, 0.0692], ["C", 0.0, 0.1667, 0.0692], ["Si", 0.1667, 0.5, 0.1109], ["Si", 0.3333, 0.8333, 0.1109], ["Si", 0.1667, 1.0, 0.1109], ["Si", 0.3333, 0.3333, 0.1109], ["Si", 0.5, 0.6667, 0.1109], ["Si", 0.5, 0.1667, 0.1109], ["Si", 0.6667, 0.5, 0.1109], ["Si", 0.8333, 0.8333, 0.1109], ["Si", 0.6667, 1.0, 0.1109], ["Si", 0.8333, 0.3333, 0.1109], ["Si", 0.0, 0.6667, 0.1109], ["Si", 0.0, 0.1667, 0.1109], ["C", 0.1667, 0.6667, 0.1248], ["C", 0.3333, 0.0, 0.1248], ["C", 0.1667, 0.1667, 0.1248], ["C", 0.3333, 0.5, 0.1248], ["C", 0.5, 0.8333, 0.1248], ["C", 0.5, 0.3333, 0.1248], ["C", 0.6667, 0.6667, 0.1248], ["C", 0.8333, 0.0, 0.1248], ["C", 0.6667, 0.1667, 0.1248], ["C", 0.8333, 0.5, 0.1248], ["C", 0.0, 0.8333, 0.1248], ["C", 0.0, 0.3333, 0.1248], ["Si", 0.1667, 0.6667, 0.1664], ["Si", 0.3333, 0.0, 0.1664], ["Si", 0.1667, 0.1667, 0.1664], ["Si", 0.3333, 0.5, 0.1664], ["Si", 0.5, 0.8333, 0.1664], ["Si", 0.5, 0.3333, 0.1664], ["Si", 0.6667, 0.6667, 0.1664], ["Si", 0.8333, 0.0, 0.1664], ["Si", 0.6667, 0.1667, 0.1664], ["Si", 0.8333, 0.5, 0.1664], ["Si", 0.0, 0.8333, 0.1664], ["Si", 0.0, 0.3333, 0.1664], ["C", 1.0, 0.5, 0.1801], ["C", 0.1667, 0.8333, 0.1801], ["C", 0.0, 0.0, 0.1801], ["C", 0.1667, 0.3333, 0.1801], ["C", 0.3333, 0.6667, 0.1801], ["C", 0.3333, 0.1667, 0.1801], ["C", 0.5, 0.5, 0.1801], ["C", 0.6667, 0.8333, 0.1801], ["C", 0.5, 1.0, 0.1801], ["C", 0.6667, 0.3333, 0.1801], ["C", 0.8333, 0.6667, 0.1801], ["C", 0.8333, 0.1667, 0.1801], ["Si", 1.0, 0.5, 0.2218], ["Si", 0.1667, 0.8333, 0.2218], ["Si", 0.0, 0.0, 0.2218], ["Si", 0.1667, 0.3333, 0.2218], ["Si", 0.3333, 0.6667, 0.2218], ["Si", 0.3333, 0.1667, 0.2218], ["Si", 0.5, 0.5, 0.2218], ["Si", 0.6667, 0.8333, 0.2218], ["Si", 0.5, 1.0, 0.2218], ["Si", 0.6667, 0.3333, 0.2218], ["Si", 0.8333, 0.6667, 0.2218], ["Si", 0.8333, 0.1667, 0.2218], ["C", 0.1667, 0.6667, 0.2357], ["C", 0.3333, 0.0, 0.2357], ["C", 0.1667, 0.1667, 0.2357], ["C", 0.3333, 0.5, 0.2357], ["C", 0.5, 0.8333, 0.2357], ["C", 0.5, 0.3333, 0.2357], ["C", 0.6667, 0.6667, 0.2357], ["C", 0.8333, 0.0, 0.2357], ["C", 0.6667, 0.1667, 0.2357], ["C", 0.8333, 0.5, 0.2357], ["C", 0.0, 0.8333, 0.2357], ["C", 0.0, 0.3333, 0.2357], ["H", 0.1667, 0.6667, 0.2593], ["H", 0.3333, 0.0, 0.2593], ["H", 0.1667, 0.1667, 0.2593], ["H", 0.3333, 0.5, 0.2593], ["H", 0.5, 0.8333, 0.2593], ["H", 0.5, 0.3333, 0.2593], ["H", 0.6667, 0.6667, 0.2593], ["H", 0.8333, 0.0, 0.2593], ["H", 0.6667, 0.1667, 0.2593], ["H", 0.8333, 0.5, 0.2593], ["H", 0.0, 0.8333, 0.2593], ["H", 0.0, 0.3333, 0.2593], ["O", 0.3939, 0.4933, 0.7665], ["Ta", 0.1712, 0.0115, 0.6611], ["Ta", 0.6785, 0.0366, 0.9382], ["Ta", 0.0187, 0.1733, 0.7221], ["Ta", 0.8373, 0.8598, 0.6644], ["O", 0.4877, 0.0076, 0.6417], ["N", 0.5088, 0.9658, 0.8468], ["O", 0.1374, 0.158, 0.912], ["O", 0.3051, 0.9195, 0.7978], ["N", 0.0595, 0.4142, 0.8551], ["O", 0.7568, 0.8705, 0.7551], ["Al", 0.2327, 0.071, 0.723], ["O", 0.7774, 0.9884, 0.8056], ["O", 0.5553, 0.3518, 0.8022], ["Ta", 0.325, 0.372, 0.6673], ["Al", 0.1488, 0.1397, 0.9502], ["Al", 0.9943, 0.7452, 0.8169], ["N", 0.8063, 0.9548, 0.6961], ["O", 0.1338, 0.3049, 0.9634], ["Ta", 0.0009, 0.476, 0.8195], ["O", 0.8172, 0.3897, 0.8449], ["O", 0.4637, 0.2986, 0.9126], ["O", 0.2697, 0.9719, 0.6936], ["O", 0.6807, 0.8058, 0.8656], ["N", 0.3828, 0.1043, 0.7462], ["Al", 0.6334, 0.3934, 0.7127], ["O", 0.6551, 0.324, 0.6387], ["O", 0.3339, 0.6926, 0.962], ["O", 0.1498, 0.4907, 0.7942], ["O", 0.8849, 0.1674, 0.7479], ["N", 0.1763, 0.8446, 0.6417], ["Ta", 0.3622, 0.8032, 0.8259], ["O", 0.4754, 0.4051, 0.7048], ["Al", 0.9717, 0.1161, 0.8887], ["O", 0.4663, 0.7563, 0.7989], ["N", 0.9992, 0.0002, 0.6411], ["O", 0.6837, 0.4392, 0.7483], ["O", 0.2989, 0.2967, 0.8628], ["O", 0.8011, 0.5011, 0.6921], ["O", 0.6795, 0.8232, 0.639], ["Al", 0.4962, 0.3319, 0.9512], ["O", 0.9811, 0.2839, 0.9086], ["Ta", 0.6495, 0.8766, 0.7244], ["Al", 0.9919, 0.3272, 0.9464], ["Al", 0.3929, 0.4926, 0.7265], ["N", 0.9859, 0.4926, 0.6426], ["N", 0.8509, 0.7364, 0.913], ["O", 0.2973, 0.1544, 0.8162], ["Ta", 0.2666, 0.4829, 0.8605], ["O", 0.3962, 0.4837, 0.8255], ["N", 0.9914, 0.9821, 0.9631], ["O", 0.8171, 0.1185, 0.8661], ["Ta", 0.3133, 0.8255, 0.9341], ["O", 0.589, 0.122, 0.7937], ["O", 0.0628, 0.0271, 0.7348], ["O", 0.3028, 0.4934, 0.6919], ["Al", 0.2025, 0.3735, 0.7782], ["O", 0.5681, 0.2072, 0.6961], ["O", 0.9972, 0.4879, 0.9621], ["O", 0.4634, 0.8981, 0.6992], ["O", 0.8159, 0.9871, 0.9144], ["Al", 0.8078, 0.8515, 0.7911], ["Ta", 0.7594, 0.6889, 0.8749], ["Al", 0.8389, 0.8656, 0.9402], ["Ta", 0.9419, 0.6213, 0.93], ["O", 0.8871, 0.5777, 0.798], ["N", 0.8258, 0.1743, 0.9631], ["O", 0.8385, 0.6701, 0.6398], ["O", 0.1041, 0.2107, 0.7954], ["O", 0.1427, 0.675, 0.6891], ["N", 0.344, 0.1689, 0.6424], ["O", 0.1371, 0.6966, 0.9149], ["Ta", 0.9557, 0.62, 0.6694], ["O", 0.5113, 0.4945, 0.9632], ["O", 0.9874, 0.8989, 0.8029], ["O", 0.1857, 0.3357, 0.7386], ["N", 0.3245, 0.1832, 0.9637], ["O", 0.337, 0.6969, 0.641], ["O", 0.6141, 0.0243, 0.7436], ["Ta", 0.4692, 0.3377, 0.8411], ["O", 0.8441, 0.1768, 0.6386], ["O", 0.1247, 0.6949, 0.8262], ["N", 0.1676, 0.339, 0.6411], ["O", 0.8544, 0.6546, 0.9652], ["Al", 0.3058, 0.3034, 0.9014], ["N", 0.3373, 0.6788, 0.8575], ["Ta", 0.6237, 0.9518, 0.8753], ["O", 0.4961, 0.2047, 0.8613], ["Al", 0.5248, 0.1789, 0.6577], ["O", 0.0295, 0.0672, 0.8567], ["O", 0.5256, 0.6821, 0.721], ["O", 0.3518, 0.9922, 0.9126], ["Al", 0.4896, 0.6062, 0.7966], ["O", 0.685, 0.852, 0.9621], ["Al", 0.708, 0.5008, 0.7839], ["Ta", 0.4104, 0.1124, 0.7885], ["O", 0.2035, 0.1741, 0.6913], ["O", 0.4789, 0.4858, 0.64], ["O", 0.9062, 0.7286, 0.8502], ["Al", 0.4925, 0.0555, 0.7216], ["O", 0.3025, 0.4668, 0.9004], ["N", 0.6623, 0.1443, 0.904], ["O", 0.6095, 0.5016, 0.8635], ["O", 0.873, 0.2997, 0.7963], ["Al", 0.993, 0.3236, 0.6555], ["Ta", 0.3106, 0.8096, 0.6698], ["Al", 0.4915, 0.1544, 0.8984], ["O", 0.6464, 0.3243, 0.9644], ["Al", 0.0971, 0.0901, 0.8214], ["O", 0.5085, 0.9914, 0.9633], ["Ta", 0.855, 0.3209, 0.8798], ["Ta", 0.7577, 0.1187, 0.7821], ["N", 0.8475, 0.4602, 0.9065], ["O", 0.991, 0.272, 0.6914], ["O", 0.9763, 0.816, 0.6834], ["O", 0.5075, 0.8607, 0.9124], ["O", 0.6791, 0.657, 0.7943], ["O", 0.1891, 0.8399, 0.9639]]}, "definitions": "The barrier for holes is the channel's valence edge less the insulator's, and that for electrons is the insulator's conduction edge less the channel's. By our own rule, the glass's valence edge passes over one filled level for every 20 anions, which in oxides usually puts it 0.2 to 0.7 eV under the highest, and with nitrogen can put it further. Its conduction edge passes over up to as many empty levels that are spread over fewer than ten atoms.", "run_times": ["r²SCAN and HSE06 on the channel's crystal (8 atoms): 8 s on 16 vCPUs (Intel Xeon).", "melt, quench and vibrations of the glass with PET-MAD, 6 runs (107 atoms): 2,196 to 2,547 s each on 4 vCPUs (AMD EPYC).", "r²SCAN relaxation of the glass in the DFT code, 6 runs (107 atoms): 166 to 390 s each on 16 vCPUs (AMD EPYC, Intel Xeon).", "levels of the glass in the DFT code, once with HSE06 and twice with dielectric-dependent PBE0, 6 runs (107 atoms): 155 to 775 s each on 16 vCPUs (AMD EPYC, Intel Xeon).", "melt and quench of the insulator on the channel with PET-MAD, 10 runs (286 atoms): 1,105 to 1,803 s each on 16 vCPUs (AMD EPYC).", "r²SCAN relaxation of the stack in the DFT code, 10 runs (382 atoms): 246 to 665 s each on 16 vCPUs (Intel Xeon)."]}